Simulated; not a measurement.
{"formula": "ScAuIn2", "space_group": "I4/mmm", "property": "electric field gradients and quadrupole couplings", "method": {"name": "r²SCAN", "program": "dft", "known_error": "These runs use's own PAW data, which differ from the ground state's."}, "notes": ["The gradients are for atoms at rest. Vzz is the tensor's principal value of largest size. A coupling is the size of eQVzz/h, for the isotope's tabulated quadrupole moment Q (Stone, IAEA, INDC(NDS)-0833, 2021). A site's number counts its element's sites in the structure's order.", "Spin–orbit coupling is left out, which can move the gradients at and beside Au and In. In our tests it moved some heavy elements' by next to nothing, and Bi's in Bi₂Se₃ by over half.", "At Sc, In1 and In2, a coarser mesh of k-points may change the gradient by up to a quarter, or by 0.04 × 10²¹ V/m² where it is small."], "caution": "Some of these results are doubtful; see the notes after them.", "values": {"sites": {"Sc": {"Vzz_1e21_V_per_m2": 0.23, "asymmetry": 0.0, "isotope": "45Sc", "quadrupole_coupling_size_MHz": 1.22, "highest_NQR_line_MHz": 0.26}, "Au": {"Vzz_1e21_V_per_m2": -3.78, "asymmetry": 0.0, "Vzz_axis": "along c", "isotope": "197Au", "quadrupole_coupling_size_MHz": 50.0, "highest_NQR_line_MHz": 25.0}, "In1": {"Vzz_1e21_V_per_m2": 11.1, "asymmetry": 0.8, "isotope": "115In", "quadrupole_coupling_size_MHz": 208, "highest_NQR_line_MHz": 32.7}, "In2": {"Vzz_1e21_V_per_m2": 7.42, "asymmetry": 0.0, "isotope": "115In", "quadrupole_coupling_size_MHz": 139, "highest_NQR_line_MHz": 23.1}}}, "structure": {"cell": {"a": 4.563, "c": 16.142}, "sites": [["Sc", "4e", 0, 0, 0.1331], ["Au", "4d", 0, 0.5, 0.25], ["In", "4c", 0, 0.5, 0], ["In", "4e", 0, 0, 0.3576]], "relaxed_in": "r²SCAN", "starting_structure": "a calculated one from the Alexandria database"}, "ground_state": {"method": "r²SCAN", "program": "dft", "energy_above_hull_meV_per_atom": 41, "magnetic_order": "none"}, "notes_on_the_results": {"notes": ["At Au, a coarser mesh of k-points changes the gradient by 6%.", "By Löwdin's projections in the DFT code, Au's d orbitals hold 9.65 electrons, and dxy + dx²−y² − (dxz + dyz)/2 − dz² is +0.03, with z along the axis of Vzz. These counts move charge from anions to cations, so they compare only between sites with like neighbours, and to about 0.03 electron. A positive imbalance makes Vzz more positive, but uneven p orbitals, which aren't counted, often outweigh it.", "The gradient at Au is less sure than the known error says. Those of linear gold(I) were 11 to 38% too small, and those of square-planar gold(III) up to 1.9 mm/s off, most of all where the measured one is near zero.", "Where the asymmetry is near 1, Vzz's sign and axis say little."]}, "run_times": {"this_property": ["r²SCAN single point with electric field gradients (8 atoms, 2,352 k-points): 2.2 min on 4 vCPUs (Intel Xeon).", "r²SCAN single point with electric field gradients on a coarser k-mesh as a check (8 atoms, 1,125 k-points): 30 s on 4 vCPUs (Intel Xeon).", "r²SCAN single point (8 atoms, 512 k-points): 19 s on 4 vCPUs (AMD EPYC).", "Together these used 12 vCPU-minutes."]}}